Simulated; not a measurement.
{"formula": "Ca3Zn4Si4", "space_group": "Immm", "property": "electric field gradients and quadrupole couplings", "method": {"name": "r²SCAN", "program": "dft", "known_error": "In our tests on 74 crystals, 83 quadrupole couplings of various elements lay typically 10% from the measured ones, and within 25% four times in five, though small ones can be far off."}, "notes": ["The gradients are for atoms at rest. Vzz is the tensor's principal value of largest size. A coupling is the size of eQVzz/h, for the isotope's tabulated quadrupole moment Q (Stone, IAEA, INDC(NDS)-0833, 2021). A site's number counts its element's sites in the structure's order."], "caution": "Some of these results are doubtful; see the notes after them.", "structure": {"cell": {"a": 4.405, "b": 6.622, "c": 14.076}, "sites": [["Ca", "2a", 0, 0, 0], ["Ca", "4j", 0.5, 0, 0.3744], ["Zn", "8l", 0, 0.3068, 0.3337], ["Si", "4h", 0, 0.1796, 0.5], ["Si", "4i", 0, 0, 0.2188]], "relaxed_in": "r²SCAN", "starting_structure": "a calculated one from the Alexandria database"}, "values": {"sites": {"Ca1": {"Vzz_1e21_V_per_m2": -1.79, "asymmetry": 0.4, "isotope": "43Ca", "quadrupole_coupling_size_MHz": 1.76, "highest_NQR_line_MHz": 0.372}, "Ca2": {"Vzz_1e21_V_per_m2": 0.98, "asymmetry": 0.71, "isotope": "43Ca", "quadrupole_coupling_size_MHz": 0.965, "highest_NQR_line_MHz": 0.196}, "Zn": {"Vzz_1e21_V_per_m2": -2.47, "asymmetry": 0.89, "Vzz_axis": "at 21° to its shortest bond (to Si)", "isotope": "67Zn", "quadrupole_coupling_size_MHz": 7.29, "highest_NQR_line_MHz": 1.96}, "Si1": {"Vzz_1e21_V_per_m2": -3.26, "asymmetry": 0.46}, "Si2": {"Vzz_1e21_V_per_m2": -2.74, "asymmetry": 0.53}}}, "ground_state": {"method": "r²SCAN", "program": "dft", "energy_above_hull_meV_per_atom": 41, "magnetic_order": "none"}, "notes_on_the_results": {"notes": ["At Ca1, Ca2, Si1 and Si2, a coarser mesh of k-points may change the gradient by up to a quarter, or by 0.04 × 10²¹ V/m² where it is small.", "Where the asymmetry is near 1, Vzz's sign and axis say little.", "The remaining notes are on the crystal's structure and ground state.", "Another structure of this formula, one from OQMD in space group Immm too but with its atoms arranged differently, lies 37 meV per atom below the crystal."]}, "run_times": {"this_property": ["r²SCAN single point with electric field gradients, 2 runs (11 atoms): 6 s (480 k-points) and 10 s (960 k-points) on 16 vCPUs (AMD EPYC)."]}}